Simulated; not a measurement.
{"formula": "C14H12Cl2O2", "space_group": "P-1", "property": "electric field gradients and quadrupole couplings", "method": {"name": "r²SCAN+rVV10", "program": "dft", "known_error": "In our tests on 74 crystals, 83 quadrupole couplings of various elements lay typically 10% from the measured ones, and within 25% four times in five, though small ones can be far off."}, "notes": ["The gradients are for atoms at rest. Vzz is the tensor's principal value of largest size. A coupling is the size of eQVzz/h, for the isotope's tabulated quadrupole moment Q (Stone, IAEA, INDC(NDS)-0833, 2021). A site's number counts its element's sites in the structure's order.", "Our tests had no ²H. Where water or a CH₃, NH₃ or NH₄ group turns, a measured coupling is an average, and can be far smaller.", "The remaining notes are on the crystal's structure and ground state.", "In a crystal of molecules, the gap in r²SCAN+rVV10 was typically 35 to 45% narrower than by G₀W₀ in our tests."], "structure": {"cell": {"a": 4.277, "b": 9.912, "c": 14.514, "alpha": 88.74, "beta": 87.68, "gamma": 78.28}, "sites": [["C", "2i", 0.0194, 0.2865, 0.439], ["C", "2i", 0.0152, 1.0041, 0.8547], ["C", "2i", 0.0624, 0.1903, 0.2769], ["C", "2i", 0.1146, 0.291, 0.3411], ["C", "2i", 0.092, 0.9186, 0.6977], ["C", "2i", 0.137, 0.0999, 0.1197], ["C", "2i", 0.129, 0.0135, 0.7624], ["C", "2i", 0.1798, 0.1996, 0.1839], ["C", "2i", 0.2732, 0.3939, 0.3092], ["C", "2i", 0.3397, 0.3053, 0.1574], ["C", "2i", 0.3464, 0.6518, 0.1612], ["C", "2i", 0.389, 0.404, 0.2178], ["C", "2i", 0.3657, 0.1433, 0.6498], ["C", "2i", 0.4395, 0.4849, 0.8145], ["H", "2i", 0.0474, 0.0818, 0.9028], ["H", "2i", 0.1383, 0.3483, 0.4832], ["H", "2i", 0.1815, 0.9251, 0.6277], ["H", "2i", 0.2306, 0.1078, 0.0497], ["H", "2i", 0.1602, 0.6871, 0.2136], ["H", "2i", 0.1577, 0.1606, 0.6065], ["H", "2i", 0.2852, 0.4634, 0.7607], ["H", "2i", 0.2846, 0.5208, 0.8741], ["H", "2i", 0.43, 0.3095, 0.0865], ["H", "2i", 0.4701, 0.2346, 0.6495], ["H", "2i", 0.4549, 0.9437, 0.3757], ["H", "2i", 0.4859, 0.731, 0.1479], ["O", "2i", 0.17, 0.7786, 0.526], ["O", "2i", 0.2723, 0.1211, 0.7438], ["Cl", "2i", 0.1392, 0.64, 0.0561], ["Cl", "2i", 0.3226, 0.5233, 0.3837]], "relaxed_in": "r²SCAN+rVV10", "starting_structure": "a measured one from the Crystallography Open Database"}, "values": {"sites": {"C1": {"Vzz_1e21_V_per_m2": 4.88, "asymmetry": 0.26}, "C2": {"Vzz_1e21_V_per_m2": 2.41, "asymmetry": 0.42}, "C3": {"Vzz_1e21_V_per_m2": 2.76, "asymmetry": 0.27}, "C4": {"Vzz_1e21_V_per_m2": 1.43, "asymmetry": 0.17}, "C5": {"Vzz_1e21_V_per_m2": 1.85, "asymmetry": 0.55}, "C6": {"Vzz_1e21_V_per_m2": 2.93, "asymmetry": 0.29}, "C7": {"Vzz_1e21_V_per_m2": -3.64, "asymmetry": 0.02}, "C8": {"Vzz_1e21_V_per_m2": 2.44, "asymmetry": 0.12}, "C9": {"Vzz_1e21_V_per_m2": -3.67, "asymmetry": 0.58}, "C10": {"Vzz_1e21_V_per_m2": 3.44, "asymmetry": 0.07}, "C11": {"Vzz_1e21_V_per_m2": 5.01, "asymmetry": 0.21}, "C12": {"Vzz_1e21_V_per_m2": 2.03, "asymmetry": 0.51}, "C13": {"Vzz_1e21_V_per_m2": 4.76, "asymmetry": 0.04}, "C14": {"Vzz_1e21_V_per_m2": -1.13, "asymmetry": 0.7}, "H1": {"Vzz_1e21_V_per_m2": 2.87, "asymmetry": 0.06, "isotope": "2H", "quadrupole_coupling_size_MHz": 0.198, "highest_NQR_line_MHz": 0.152}, "H2": {"Vzz_1e21_V_per_m2": 2.47, "asymmetry": 0.06, "isotope": "2H", "quadrupole_coupling_size_MHz": 0.171, "highest_NQR_line_MHz": 0.131}, "H3": {"Vzz_1e21_V_per_m2": 2.88, "asymmetry": 0.08, "isotope": "2H", "quadrupole_coupling_size_MHz": 0.199, "highest_NQR_line_MHz": 0.153}, "H4": {"Vzz_1e21_V_per_m2": 2.89, "asymmetry": 0.07, "isotope": "2H", "quadrupole_coupling_size_MHz": 0.2, "highest_NQR_line_MHz": 0.153}, "H5": {"Vzz_1e21_V_per_m2": 2.71, "asymmetry": 0.05, "isotope": "2H", "quadrupole_coupling_size_MHz": 0.187, "highest_NQR_line_MHz": 0.143}, "H6": {"Vzz_1e21_V_per_m2": 2.62, "asymmetry": 0.09, "isotope": "2H", "quadrupole_coupling_size_MHz": 0.181, "highest_NQR_line_MHz": 0.14}, "H7": {"Vzz_1e21_V_per_m2": 2.72, "asymmetry": 0.04, "isotope": "2H", "quadrupole_coupling_size_MHz": 0.188, "highest_NQR_line_MHz": 0.143}, "H8": {"Vzz_1e21_V_per_m2": 2.73, "asymmetry": 0.03, "isotope": "2H", "quadrupole_coupling_size_MHz": 0.189, "highest_NQR_line_MHz": 0.143}, "H9": {"Vzz_1e21_V_per_m2": 2.77, "asymmetry": 0.07, "isotope": "2H", "quadrupole_coupling_size_MHz": 0.192, "highest_NQR_line_MHz": 0.147}, "H10": {"Vzz_1e21_V_per_m2": 2.8, "asymmetry": 0.09, "isotope": "2H", "quadrupole_coupling_size_MHz": 0.193, "highest_NQR_line_MHz": 0.149}, "H11": {"Vzz_1e21_V_per_m2": 2.71, "asymmetry": 0.08, "isotope": "2H", "quadrupole_coupling_size_MHz": 0.187, "highest_NQR_line_MHz": 0.144}, "H12": {"Vzz_1e21_V_per_m2": 2.72, "asymmetry": 0.06, "isotope": "2H", "quadrupole_coupling_size_MHz": 0.188, "highest_NQR_line_MHz": 0.144}, "O1": {"Vzz_1e21_V_per_m2": -18.3, "asymmetry": 0.3, "isotope": "17O", "quadrupole_coupling_size_MHz": 11.4, "highest_NQR_line_MHz": 3.35}, "O2": {"Vzz_1e21_V_per_m2": 16.8, "asymmetry": 0.64, "isotope": "17O", "quadrupole_coupling_size_MHz": 10.4, "highest_NQR_line_MHz": 2.92}, "Cl1": {"Vzz_1e21_V_per_m2": 33.6, "asymmetry": 0.02, "Vzz_axis": "towards a neighbouring C", "isotope": "35Cl", "quadrupole_coupling_size_MHz": 66.4, "highest_NQR_line_MHz": 33.2}, "Cl2": {"Vzz_1e21_V_per_m2": 34.4, "asymmetry": 0.2, "Vzz_axis": "towards a neighbouring C", "isotope": "35Cl", "quadrupole_coupling_size_MHz": 67.9, "highest_NQR_line_MHz": 34.2}}}, "ground_state": {"method": "r²SCAN+rVV10", "program": "dft", "energy_above_hull_meV_per_atom": 218, "magnetic_order": "none"}, "notes_on_the_results": {"notes": ["By Löwdin's projections, Cl1's p orbital along the axis of Vzz holds 1.31 electrons, and the two across it 1.96 each on average; Cl2's p orbital along the axis of Vzz holds 1.28 electrons, and the two across it 1.92 each on average. These counts move charge from anions to cations, so they compare only between sites with like neighbours, and to about 0.03 electron. In our tests such counts followed large changes of a gradient, but not always those of about 10%.", "The remaining notes are on the crystal's structure and ground state.", "Its volume ends 7% smaller than in the measured structure from which it began. The calculation leaves out thermal and zero-point expansion."]}, "run_times": {"this_property": ["r²SCAN+rVV10 single point with electric field gradients (60 atoms, 72 k-points): 25 s on 16 vCPUs (AMD EPYC).", "r²SCAN+rVV10 single point (60 atoms, 72 k-points): 39 s on 16 vCPUs (AMD EPYC).", "Together these used 17 vCPU-minutes."]}}